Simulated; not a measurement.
{"formula": "Mo3Te2Se2S2", "space_group": "P3m1", "property": "Seebeck coefficient against doping and temperature", "of": {"carriers": "holes"}, "method": {"name": "Boltzmann equation at a constant relaxation time, on r²SCAN's bands with spin–orbit coupling and without rVV10", "program": "The DFT code and BoltzTraP2 26.3.1", "known_error": "In our tests on six undoped semimetals at 300 K, it had the wrong sign in four, and missed the measured coefficients by 9 to 177 μV/K. In later tests with the DFT code on ScAs and WSi₂, whose bands overlap by over 1 eV, it had the right signs, and missed their small coefficients by up to 7 μV/K. In our tests on 18 doped crystals with gaps under 1 eV in r²SCAN, it missed 76 measured coefficients by 24 μV/K in the median, and nine in ten by under 100. Our checks add no k-points between the lines that a note describes, so a value can occasionally be off by several times what they show, above all where many bands cross near an edge, as in a supercell."}, "notes": ["Each mass is that of one parabolic band with as many holes and the same conductivity or Seebeck coefficient. Those are of the holes alone, and count the undoped crystal's own among them.", "While one sign of carrier conducts, the coefficient depends on how the relaxation time changes with energy, and not on its length. The second set of values has scattering in proportion to the density of states, which in doped crystals missed measurements by more, nearly always falling short, and sometimes had the wrong sign. Among undoped semimetals it had the measured sign in CoSi, NbP, NbAs, TaAs and ScAs, but on r²SCAN's bands not in Fe₂VAl.", "Doping only moves the Fermi level in the static crystal's bands, which is crude at 10²¹ per cm³. Phonon drag and polarons are left out, and whether the crystal can be so doped or so heated isn't calculated."], "caution": "Some of these results are doubtful; see the notes after them.", "values": {"net_doping_per_cm3": [1e+18, 1e+19, 1e+20, 1e+21], "seebeck_coefficient_microvolt_per_K": {"300 K": [24, 27, 48, 29], "600 K": [10, 12, 32, 53], "900 K": [0, 1, 15, 60]}, "seebeck_coefficient_with_scattering_by_density_of_states_microvolt_per_K": {"300 K": [-60, -59, -35, -10], "600 K": [-66, -66, -62, -18], "900 K": [-66, -67, -68, -44]}, "seebeck_coefficient_by_axis_microvolt_per_K": {"a": {"300 K": [24, 27, 48, 29], "600 K": [10, 12, 32, 53], "900 K": [0, 1, 15, 60]}, "c": {"300 K": [null, null, null, null], "600 K": [null, null, null, null], "900 K": [null, null, null, null]}}, "conductivity_over_relaxation_time_1e18_per_ohm_m_s": {"300 K": [7.2, 7.3, 8.2, 21], "600 K": [9.9, 9.9, 10, 19], "900 K": [12, 12, 12, 18]}, "conductivity_over_relaxation_time_by_axis_1e18_per_ohm_m_s": {"a": {"300 K": [11, 11, 12, 31], "600 K": [15, 15, 15, 28], "900 K": [19, 19, 19, 27]}, "c": {"300 K": [null, null, null, null], "600 K": [null, null, null, null], "900 K": [null, null, null, null]}}, "undoped_seebeck_coefficient_microvolt_per_K": {"300 K": 23, "600 K": 10, "900 K": -1}, "undoped_seebeck_coefficient_with_scattering_by_density_of_states_microvolt_per_K": {"300 K": -61, "600 K": -66, "900 K": -66}, "undoped_seebeck_coefficient_by_axis_microvolt_per_K": {"a": {"300 K": 23, "600 K": 10, "900 K": -1}, "c": {"300 K": null, "600 K": null, "900 K": null}}, "undoped_conductivity_over_relaxation_time_1e18_per_ohm_m_s": {"300 K": 7.2, "600 K": 9.9, "900 K": 12}, "undoped_conductivity_over_relaxation_time_by_axis_1e18_per_ohm_m_s": {"a": {"300 K": 11, "600 K": 15, "900 K": 19}, "c": {"300 K": null, "600 K": null, "900 K": null}}, "undoped_carriers_of_each_sign_per_cm3": {"300 K": 9.2e+19, "600 K": 1.5e+20, "900 K": 2.2e+20}, "fermi_level_below_the_valence_band_top_eV": {"300 K": [0.0, 0.0, 0.02, 0.16], "600 K": [-0.02, -0.02, 0.0, 0.15], "900 K": [-0.05, -0.04, -0.02, 0.13]}, "conductivity_mass_in_electron_masses": {"300 K": [0.85, 0.85, 0.86, 1.4], "600 K": [1.0, 1.1, 1.1, 1.6], "900 K": [1.4, 1.4, 1.4, 1.8]}, "seebeck_mass_in_electron_masses": {"300 K": [1.9, 1.9, 1.7, 0.98], "600 K": [1.5, 1.5, 1.4, 1.1], "900 K": [1.3, 1.3, 1.3, 1.2]}, "highest_power_factor_over_relaxation_time_1e10_W_per_m_K2_s": {"300 K": 3.6, "600 K": 5.8, "900 K": 6.4}, "doping_at_that_power_factor_per_cm3": {"300 K": 3e+20, "600 K": 7e+20, "900 K": 1e+21}, "seebeck_coefficient_at_that_power_factor_microvolt_per_K": {"300 K": 56, "600 K": 61, "900 K": 60}, "overlap_of_these_bands_eV": 0.06}, "structure": {"cell": {"a": 3.329, "c": 20.526}, "sites": [["Mo", "1a", 0, 0, 0], ["Mo", "1a", 0, 0, 0.3675], ["Mo", "1b", "1/3", "2/3", 0.6747], ["Te", "1b", "1/3", "2/3", 0.0916], ["Te", "1b", "1/3", "2/3", 0.9083], ["Se", "1b", "1/3", "2/3", 0.2872], ["Se", "1b", "1/3", "2/3", 0.4479], ["S", "1a", 0, 0, 0.6012], ["S", "1a", 0, 0, 0.7482]], "relaxed_in": "r²SCAN+rVV10", "starting_structure": "a calculated one from the Alexandria database"}, "ground_state": {"method": "r²SCAN+rVV10", "program": "dft", "energy_above_hull_meV_per_atom": 67, "magnetic_order": "none"}, "notes_on_the_results": {"notes": ["The undoped crystal's own electrons and holes change the coefficient by 10 μV/K or more up to 10²⁰ per cm³ at 300 K, up to 10²¹ at 600 K and up to 10²¹ at 900 K, and the second set's often at heavier doping and lower temperature too. Those values hang on the overlap, and on giving electrons and holes the same relaxation time. r²SCAN can close a real gap. HSE06 gives these bands no gap.", "The bands have an overlap of 0.06 eV, against a gap or overlap of under 0.05 eV without spin–orbit coupling. A narrow gap or an overlap can change much with the method, and these results with it.", "The sums count the calculated bands' states within 1.2 eV of the band edges, with BoltzTraP2's limit on the Fermi function's argument (fd._FD_XMAX) set to 60. For the second set, our script finds the mean squared velocity at each energy in bins of 0.005 meV, on up to eight randomly shifted k-meshes.", "BoltzTraP2 interpolated the bands from 515 k-points that symmetry leaves distinct, and misses further points near the edges by about 4 meV. The crystal's lattice planes lie up to 20.5 Å apart, so each k-point near a band edge was put on a line of 16 across the zone, at right angles to those planes. As a check, the sums were repeated with lines of half as many, and with a Fourier series that is smoother from one line to the next, and on a coarser mesh of the interpolated bands, each time with other random shifts. That changes the given tables of Seebeck coefficients and conductivities by 1% or less, with a coefficient's size taken as at least 86 μV/K and at most 500. Any that it changes by over 5%, or doesn't give, is null, as is an axis's coefficient wherever its conductivity is. So is any mass or power factor that rests on one, or itself changes by over 10%, or whose best doping isn't settled.", "If the real crystal has a gap, even HSE06 may leave it too narrow or closed, since the structure was relaxed without one, which can move the bonds that set it.", "The undoped values hang on the overlap, and the coefficient above all on the assumption that electrons and holes have the same relaxation time. At 300 and 600 K the two sets disagree even in its sign, so the bands alone don't settle it.", "The values without an axis are for grains of all orientations side by side. It can conduct under 5% as well along c as it does at best, so the coefficient there is of little use, and a few carriers of the other sign can set it.", "The highest power factor is sought among the dopings of 10¹⁷ to 10²¹ per cm³ that give the coefficient the carriers' own sign, and leave the Fermi level within 0.5 eV of the overlap. At 900 K it is still rising at one of those limits. At 300, 600 and 900 K its coefficient is under 100 μV/K in size, so the carriers' own conduction of heat would leave a poor thermoelectric.", "The remaining notes are on the crystal's structure and ground state.", "The ground state's bands, in r²SCAN+rVV10, touch or overlap only slightly, and that functional can close a real gap."]}, "run_times": {"this_property": ["r²SCAN single point, 3 runs (9 atoms): from 12 s (98 k-points) to 31 s (450 k-points) on 4 vCPUs (Intel Xeon), summing to 65 s.", "r²SCAN single point with band energies, 2 runs (9 atoms, 288 k-points): 17 s (bands at 172 k-points) and 60 s (bands at 481 k-points) on 16 vCPUs (Intel Xeon).", "r²SCAN single point with band energies, 2 runs (9 atoms, 288 k-points): 22 s (bands at 11 k-points) and 31 s (bands at 54 k-points) on 4 vCPUs (Intel Xeon).", "r²SCAN+SOC single point with band energies, 3 runs (9 atoms, 294 k-points): from 48 s (bands at 79 k-points) to 56 s (bands at 97 k-points) on 16 vCPUs (Intel Xeon), summing to 2.6 min.", "r²SCAN+SOC single point with band energies, 2 runs (9 atoms, 294 k-points): 4.9 min (bands at 174 k-points) and 6.0 min (bands at 175 k-points) on 4 vCPUs (Intel Xeon).", "BoltzTraP2, band interpolation and Boltzmann transport, 4 runs (9 atoms, 16 bands): from 31 s (263 irreducible k-points) to 2.2 min (515 irreducible k-points) on 4 vCPUs (AMD EPYC), summing to 5.8 min.", "Together these used 2.3 vCPU-hours."]}}